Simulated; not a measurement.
{"formula": "LiAlTe2", "space_group": "I-42d", "property": "band gap under pressure", "method": {"name": "r²SCAN+rVV10, from cells of slightly less and more volume with the shape and atoms relaxed, at 0 K", "program": "dft", "known_error": "In our tests of r²SCAN on nine mostly stiff crystals without moments, the gap's dE/d ln V was on average 1.0 eV from the measured one and its dE/dP 7 meV per GPa, though a soft crystal's error per GPa can be many times that."}, "notes": ["The slopes leave out spin–orbit coupling, which can change them.", "The remaining notes are on the crystal's structure and ground state.", "The gap in r²SCAN+rVV10 is typically 20 to 30% too narrow, by our tests.", "With spin–orbit coupling a gap in r²SCAN+rVV10 is usually too narrow, so it needn't be nearer the real one than the gap without."], "values": {"gap_slope_with_pressure_meV_per_GPa": -71.7, "gap_slope_with_log_volume_eV": 2.28, "least_direct_gap_slope_with_log_volume_eV": 2.28, "hydrostatic_bulk_modulus_GPa": 31.8}, "structure": {"cell": {"a": 6.35, "c": 11.766}, "sites": [["Li", "4a", 0, 0, 0], ["Al", "4b", 0, 0, 0.5], ["Te", "8d", 0.2669, 0.25, 0.125]], "relaxed_in": "r²SCAN+rVV10", "starting_structure": "a measured one from the Crystallography Open Database"}, "ground_state": {"method": "r²SCAN+rVV10", "program": "dft", "energy_above_hull_meV_per_atom": 0, "band_gap_eV": 2.67, "band_gap_with_spin_orbit_eV": 2.45, "magnetic_order": "none"}, "notes_on_the_results": {"notes": ["With 2% less and more volume (steps of 0.02 in ln V), and the shape and atoms relaxed, the pressure changes by +0.66 and −0.61 GPa, which is a bulk modulus of 31.8 GPa. Each 1% of volume changes a by 0.39% and c by 0.22%.", "The r²SCAN+rVV10 gap changes by −46 meV when squeezed and by +45 meV when stretched, so dE/d ln V is 2.28 eV and dE/dP is −71.7 meV per GPa.", "The gap stays direct, so the least direct gap has nearly the same slope."]}, "run_times": {"this_property": ["r²SCAN+rVV10 relaxation in a fixed cell, 5 runs (8 atoms, 200 k-points): from 6 s to 11 s (both of those: 1 step) on 16 vCPUs (AMD EPYC), summing to 45 s.", "r²SCAN+rVV10 single point with band energies, 3 runs (8 atoms, 36 k-points, bands at 31 k-points): 12 s each on 4 vCPUs (AMD EPYC), summing to 36 s.", "Together these used 14 vCPU-minutes."]}}